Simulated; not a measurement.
{"formula": "Rb2AgCl7", "space_group": "C2/m", "property": "relaxed structure and formation energy", "method": {"name": "r²SCAN+rVV10", "program": "dft"}, "notes": ["A learned potential took the relaxation's first steps, and DFT finished it. No distortion of lower symmetry was looked for, except any that an order of spins or orbitals brings, so the crystal may be unstable against one.", "The hull is built from a list of measured and predicted phases of these elements, in the same method. Most of those were relaxed by a learned potential and then loosely by DFT, which in a few left the potential's cell as it was.", "In our tests the cohesive energies of 22 transition metals missed by 0.4 eV per atom on average, and a compound carries its elements' errors in proportion.", "A label such as Cl1 counts that element's sites, in the structure's order.", "The formation energy is relative to bcc Rb, fcc Ag and Cl₂ molecules.", "Our list of phases has no other structure of this formula, so none was compared.", "DFT overbinds the Cl₃⁻ ion. In our test of the free ion, Cl⁻ and Cl₂ bind by 1.07 eV in CCSD(T), but by 1.50 in r²SCAN and 1.29 in HSE06. So a crystal that holds it can seem more stable than it is, by about that difference for each ion. In our tests on three salts of Br₃⁻ and I₃⁻, which are measured from the solid halogens, r²SCAN and HSE06 differed by under 0.1 eV, against 0.6 to 0.7 for those of F₃⁻.", "r²SCAN+rVV10 puts Cu's and Ag's filled d levels too high, so such a compound's gap is typically 1 to 2 eV too narrow, and can close."], "structure": {"cell": {"a": 11.586, "b": 6.823, "c": 8.531, "beta": 121}, "sites": [["Rb", "4i", 0.2648, 0, 0.7506], ["Ag", "2a", 0, 0, 0], ["Cl", "2d", 0, 0.5, 0.5], ["Cl", "4i", 0.2699, 0, 0.3626], ["Cl", "8j", 0.0527, 0.2398, 0.8542]], "relaxed_in": "r²SCAN+rVV10", "before_relaxation": {"source": "a calculated one from the Alexandria database", "space_group": "C2/m", "cell": {"a": 11.836, "b": 7.051, "c": 8.923, "beta": 118.68}, "sites": [["Rb", "4i", 0.2726, 0, 0.755], ["Ag", "2a", 0, 0, 0], ["Cl", "2d", 0, 0.5, 0.5], ["Cl", "4i", 0.2779, 0, 0.3765], ["Cl", "8j", 0.0562, 0.2347, 0.8624]]}}, "values": {"formation_energy_eV_per_atom": -1.195, "energy_above_hull_meV_per_atom": 28, "cohesive_energy_eV_per_atom": 2.6, "band_gap_eV": 0.77, "gap_is_direct": false, "least_direct_gap_eV": 0.92, "density_g_per_cm3": 3.03, "volume_Å3_per_atom": 28.91, "magnetic_order": "none", "dimensions_of_bonding": 3, "is_polar": false, "nearest_neighbours_Å": {"Cl–Cl": 2.29, "Ag–Cl": 2.32, "Rb–Cl": 3.34}, "neighbours": {"Rb": "9 Cl at 3.34 to 3.51 Å", "Ag": "6 Cl (4 at 2.32 and 2 at 3.06 Å)", "Cl1": "2 Cl at 2.29 Å (180° apart)", "Cl2": "1 Cl at 2.29 Å, 1 Ag at 3.06 Å and 3 Rb (1 at 3.34 and 2 at 3.51 Å)", "Cl3": "1 Ag at 2.32 Å and 3 Rb (1 at 3.41, 1 at 3.43 and 1 at 3.47 Å)"}, "lowest_mixture_of_other_formulas": [{"formula": "RbAgCl3", "space_group": "Pm-3m", "share_of_atoms": 0.5, "formation_energy_eV_per_atom": -1.366, "structure_is_from": "the Materials Project"}, {"formula": "RbCl3", "space_group": "Pnma", "share_of_atoms": 0.4, "formation_energy_eV_per_atom": -1.3, "structure_is_by_analogy": true}, {"formula": "Cl2", "space_group": "Cmce", "share_of_atoms": 0.1, "formation_energy_eV_per_atom": -0.207, "structure_is_from": "the Materials Project"}], "energy_above_that_mixture_meV_per_atom": 28}, "notes_on_the_results": {"notes": ["The relaxed crystal is itself among the listed phases, one from Alexandria.", "No moments survive from a start with parallel spins.", "The band gap is indirect, from the zone-boundary point k = (0, 0, 0.5) to the zone-boundary point k = (0.5, 0.5, −0.5). The least direct gap lies at a point near k = (0, 0.44, 0.5). Here k is in the reciprocal axes of the conventional cell."], "on_the_method": {"known_error": "On compounds with a large volume per atom in our tests, it missed measured formation enthalpies by 0.06 eV per atom and volumes by 1.7% on average. Its competing phases and elements may have used any of our builds. Put on one zero, their energies agreed within 0.13 meV per atom in nine of ten, but about one magnetic run in fifty ended in another state."}}, "run_times": {"relaxation_and_ground_state": ["The learned potential PET-MAD, first guess at the structure, which DFT may not use (10 atoms): 13 s on 4 vCPUs (Intel Xeon).", "r²SCAN+rVV10 single point (10 atoms, 36 k-points, spin-polarised): 13 s on 4 vCPUs (AMD EPYC).", "r²SCAN+rVV10 single point, 2 runs (10 atoms, 144 k-points): 7 to 8 s each on 16 vCPUs (AMD EPYC).", "r²SCAN+rVV10 relaxation, 2 runs (10 atoms, 60 k-points): 7 s (2 steps) and 14 s (7 steps) on 16 vCPUs (AMD EPYC).", "r²SCAN+rVV10 single point with band energies, 2 runs (10 atoms, 72 k-points): 6 s (bands at 36 k-points) and 10 s (bands at 134 k-points) on 16 vCPUs (AMD EPYC).", "Together these used 16 vCPU-minutes."]}}